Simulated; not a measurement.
{"formula": "AuNbF10", "space_group": "P-1", "property": "Mössbauer parameters", "of": {"nucleus": "197Au"}, "method": {"name": "r²SCAN+rVV10", "program": "dft", "known_error": "Those of linear gold(I) were 11 to 38% too small, and those of square-planar gold(III) up to 1.9 mm/s off, most of all where the measured one is near zero."}, "notes": ["Spin–orbit coupling is left out, which can move the gradients at and beside Au. In our tests it moved some heavy elements' by next to nothing, and Bi's in Bi₂Se₃ by over half.", "The remaining notes are on the crystal's structure and ground state.", "In our tests on compounds of Rh, Ir, Pd, Pt or Au with oxygen or a halogen, the gap in r²SCAN+rVV10 was typically 30 to 50% narrower than HSE06's, which may itself be too wide."], "values": {"sites": {"Au": {"isomer_shift_mm_per_s": null, "quadrupole_splitting_mm_per_s": -1.65, "Vzz_1e21_V_per_m2": -15.3, "asymmetry": 0.26, "Vzz_axis": "towards a neighbouring F"}}}, "structure": {"cell": {"a": 5.687, "b": 6.938, "c": 9.418, "alpha": 85.34, "beta": 71.9, "gamma": 77.2}, "sites": [["Au", "2i", 0.0396, 0.2302, 0.3012], ["Nb", "2i", 0.3243, 0.1416, 0.7724], ["F", "2i", -0.0035, 0.2581, 0.859], ["F", "2i", 0.0906, 0.6858, 0.4976], ["F", "2i", 0.1696, 0.136, 0.1007], ["F", "2i", 0.1755, 0.9662, 0.6502], ["F", "2i", 0.218, 0.5814, 0.7481], ["F", "2i", 0.2504, 0.4133, 0.2585], ["F", "2i", 0.3007, 0.0291, 0.3534], ["F", "2i", 0.343, 0.9037, 0.8737], ["F", "2i", 0.3901, 0.2429, 0.5808], ["F", "2i", 0.5001, 0.7285, 0.1502]], "relaxed_in": "r²SCAN+rVV10", "starting_structure": "a guess, made by putting other elements into another crystal's structure, and relaxing or resizing it with learned potentials"}, "ground_state": {"method": "r²SCAN+rVV10", "program": "dft", "energy_above_hull_meV_per_atom": 0, "magnetic_order": "none"}, "notes_on_the_results": {"notes": ["The parameters are for atoms at rest. Velocities are for the γ ray of 77.3 keV. The splitting has the sign of eQVzz, for the ground level's tabulated quadrupole moment Q of +547 mb (Stone, IAEA, INDC(NDS)-0833, 2021).", "At Au the isomer shift comes out as +0.50 mm/s.", "By Löwdin's projections in the DFT code, Au's d orbitals hold 8.23 electrons, and dxy + dx²−y² − (dxz + dyz)/2 − dz² is −0.03, with z along the axis of Vzz. These counts move charge from anions to cations, so they compare only between sites with like neighbours, and to about 0.03 electron. A positive imbalance makes Vzz more positive, but uneven p orbitals, which aren't counted, often outweigh it.", "The isomer shift is against a source in Pt, from the density at the nucleus by a straight line that is fitted to the measured shifts of 12 sites. It misses those by nearly a fifth of their range, so the shift isn't given as a value."]}, "run_times": {"this_property": ["r²SCAN+rVV10 single point with electric field gradients (24 atoms, 140 k-points): 83 s on 4 vCPUs (Intel Xeon).", "r²SCAN+rVV10 single point (24 atoms, 140 k-points): 46 s on 16 vCPUs (Intel Xeon).", "Together these used 18 vCPU-minutes."]}}